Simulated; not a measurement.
{"material": "Co₃Sn₂", "family": "compounds of solder joints and wire bonds", "design": {"compound": "Co3Sn2", "pad": "Co", "solder": "Sn"}, "formula": "Co3Sn2", "started_from": "a structure of the plain compound from a list of calculated crystals, which a learned potential may have relaxed", "space_group_of_that_start": "Pnma", "method": "r²SCAN, at 0 K, with the cell and atoms relaxed and without spin–orbit coupling", "check_against_measurements": {"summary": "For plain compounds the change of volume passed its check against diffraction, where differences between two missed by 1.6 percentage points (root mean square, 106 crystals), or 2.1 for those of Fe and Co (19). Differences in the heat missed calorimetry's by 11 kJ for each mole of atoms on 44 crystals, and by 9 on 8 of Fe and Co. Young's modulus was compared with measurements on 15, one of them calculated in another structure, while Fe₃Al, tried later, gave no value. The energy above rivals is unchecked.", "properties": {"change of volume": {"bar": "met", "least_change_taken_as_resolved": "2.2 percentage points"}, "heat of reaction": {"bar": "missed, with an error in a change of 11 kJ for each mole of atoms, against a bar of 8 and 27 for predicting no change", "least_change_taken_as_resolved": "11.1 kJ/mol of atoms"}, "Young's modulus": {"bar": "missed, with an error in a ratio of a factor of 1.33, against a bar of 1.22 and 1.58 for predicting no change", "least_change_taken_as_resolved": "34%"}}}, "warnings": "The compound is in the lowest of the ordered structures that were tried, which isn't always the one that is known, and it may form only when hot or under pressure. Most measured compounds of Cu, Ni, Fe and Co give out more heat than is calculated, so a positive heat needn't mean that one doesn't form. The rivals are the elements and a list of binary compounds, calculated in the same way, with no solid solutions or ternary compounds. Phonons aren't tested.", "volume_change_on_forming_from_the_solid_elements_percent": -12.06, "heat_of_formation_kJ_per_mole_of_atoms": 2.79, "energy_above_its_rivals_kJ_per_mole_of_atoms": 3.72, "rivals_lowest_mixture_by_shares_of_the_atoms": {"Co": 0.2, "CoSn": 0.8}, "largest_move_of_an_atom_on_relaxing_angstrom": 0.07, "largest_strain_of_the_cells_shape_percent": 3.0, "passes_the_test_of_stability": true, "test_of_stability": "On relaxing, no atom moves by over 0.6 Å and the cell's shape strains by at most 12%. The crystal also lies at most 5 kJ for each mole of atoms above its rivals, or, if the compound without additives already lies above its own rivals, at most 5 kJ more than that.", "volume_cubic_angstrom_per_atom": 15.301, "density_g_per_cm3": 8.991, "structure_before_relaxing": {"cell_angstrom": [[7.0096, 0.0, 0.0], [0.0, 5.2471, 0.0], [0.0, 0.0, 8.1743]], "symbols": ["Co", "Co", "Co", "Co", "Co", "Co", "Co", "Co", "Co", "Co", "Co", "Co", "Sn", "Sn", "Sn", "Sn", "Sn", "Sn", "Sn", "Sn"], "fractional_positions": [[0.41653, 0.25, 0.62584], [0.91653, 0.25, 0.87416], [0.58347, 0.75, 0.37416], [0.08347, 0.75, 0.12584], [0.73397, 0.00884, 0.62258], [0.23397, 0.49116, 0.87742], [0.26603, 0.50884, 0.37742], [0.76603, 0.99116, 0.12258], [0.26603, 0.99116, 0.37742], [0.76603, 0.50884, 0.12258], [0.73397, 0.49116, 0.62258], [0.23397, 0.00884, 0.87742], [0.10094, 0.25, 0.14775], [0.60094, 0.25, 0.35225], [0.89906, 0.75, 0.85225], [0.39906, 0.75, 0.64775], [0.06151, 0.25, 0.59224], [0.56151, 0.25, 0.90776], [0.93849, 0.75, 0.40776], [0.43849, 0.75, 0.09224]]}, "structure_after_relaxing": {"cell_angstrom": [[7.1638, -0.0, 0.0], [-0.0, 5.1223, 0.0], [0.0, 0.0, 8.3394]], "symbols": ["Co", "Co", "Co", "Co", "Co", "Co", "Co", "Co", "Co", "Co", "Co", "Co", "Sn", "Sn", "Sn", "Sn", "Sn", "Sn", "Sn", "Sn"], "fractional_positions": [[0.41202, 0.25, 0.62103], [0.91202, 0.25, 0.87897], [0.58798, 0.75, 0.37897], [0.08798, 0.75, 0.12103], [0.72368, 0.00935, 0.62124], [0.22368, 0.49065, 0.87876], [0.27632, 0.50935, 0.37876], [0.77632, 0.99065, 0.12124], [0.27632, 0.99065, 0.37876], [0.77632, 0.50935, 0.12124], [0.72368, 0.49065, 0.62124], [0.22368, 0.00935, 0.87876], [0.10532, 0.25, 0.15094], [0.60532, 0.25, 0.34906], [0.89468, 0.75, 0.84906], [0.39468, 0.75, 0.65094], [0.05613, 0.25, 0.59699], [0.55613, 0.25, 0.90301], [0.94387, 0.75, 0.40301], [0.44387, 0.75, 0.09699]]}, "hill_moduli_GPa": {"young": 131.8, "bulk": 123.8, "shear": 49.8}, "elastic_constants_in_the_relaxed_structures_axes_GPa": [[216.1, 78.2, 69.8, 0.0, 0.0, -0.0], [78.2, 249.3, 87.5, 0.0, 0.0, -0.0], [69.8, 87.5, 187.7, -0.0, 0.0, -0.0], [0.0, 0.0, -0.0, 26.4, 0.0, -0.0], [0.0, 0.0, 0.0, 0.0, 51.7, 0.0], [-0.0, -0.0, -0.0, -0.0, 0.0, 48.1]], "elasticity": "Voigt order xx, yy, zz, yz, xz, xy, with engineering shears, from stresses under strains of about 1% with the atoms relaxed. The moduli are Hill's means for random grains.", "moments_from_a_parallel_start_bohr_magnetons": [1.32, 1.32, 1.32, 1.32, 1.64, 1.64, 1.64, 1.64, 1.64, 1.64, 1.64, 1.64, -0.06, -0.06, -0.06, -0.06, -0.03, -0.03, -0.03, -0.03], "run_times": ["r²SCAN relaxation of the cell, 2 runs (20 atoms): 974 to 1,635 s each on 16 vCPUs (Intel Xeon).", "r²SCAN relaxation in a strained cell, 6 runs (20 atoms): 828 to 2,553 s each on 16 vCPUs (AMD EPYC, Intel Xeon).", "r²SCAN relaxation in a strained cell, 3 runs (20 atoms): 512 to 997 s each on 60 vCPUs (AMD EPYC)."]}